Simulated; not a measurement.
{"material": "Ta₂AlC on InGaAs₂(001)", "family": "metallic compounds on III–V and II–VI semiconductors", "design": {"semiconductor": "InGaAs2", "face": "(001)", "contact": "Ta2AlC"}, "name": "Ta₂AlC on InGaAs₂(001)", "semiconductor": "InGaAs2", "semiconductor_face": "(001)", "contact": "Ta2AlC", "contact_structure": "MAX phase", "contact_space_group": "P6_3/mmc", "spin": "none, so any magnetic order is left out", "terminating_element": null, "segregated_element": null, "method": "Periodic cells of alternating semiconductor and contact, each with two interfaces and its own orientation of the contact, which takes the strain. The learned potential PET-MAD chose each cell's endings and arrangement. Our DFT code then relaxed all but the semiconductor's middle in r²SCAN (PAW, 480 eV). A barrier joins r²SCAN's Fermi level to the bulk's HSE06 band edges through the electrostatic potential in that middle, with spin–orbit coupling in the valence edge. It and the interface energy are means of the cell's two interfaces. The interface energy is against the bulk semiconductor and the strained contact, whose strain energy is the learned potential's, at the chemical potentials given, and against the pure element for any added atoms. A relaxation has settled once its forces are under 0.12 eV/Å and the next step promises under 0.03 eV, or once they are under 0.35 eV/Å and two steps have gained under 0.03 eV.", "check_against_measurements": {"summary": "This method failed its comparison with measurements on such contacts. Against 47 published barriers of cleanly laid contacts on III–V crystals, nearly all pure metals and two on an antimony-covered face, it was 0.30 eV off (root mean square), and 0.19 eV too low on average. The difference between two contacts on one crystal was 0.22 eV off, which is worse than the 0.17 eV of predicting none, though the difference between two semiconductors under one metal did beat that. These compounds, the ordered alloys and interface energies are unchecked. So these values are this method's, and aren't known to be a real contact's.", "properties": {}}, "notes": ["with one cell, the barrier is that of the arrangement found, and another search could give a different one", "arsenic's chemical potential is against its layers as r²SCAN relaxed them, which lie much further apart than in grey arsenic", "every interface is clean and at 0 K; the search lets the outer 3 to 4 Å of each crystal mix, which for a reactive metal can take up most or all of the contact, as that may be only 11 Å thick", "the search is short and can miss the lowest arrangement, and the barriers have no image lowering or band bending", "the k-mesh is shifted to leave out the zone's centre, so states at a band's very edge aren't sampled; a negative barrier means that the Fermi level lies in the band, and its size is rough", "VASP supplied the band edges' small steps from the k-mesh to the true extrema, and the spin–orbit shift", "InGaAs₂ is an ordered crystal, which stands for the alloy with equal parts"], "caution": "Some of these results are doubtful; see the notes after them.", "electron_barrier_eV": -0.08, "hole_barrier_eV": 0.6, "hse06_band_gap_eV": 0.52, "interface_energy_J_per_m2": 0.53, "values_are": "means over the cells", "cells_without_a_result": 0, "barrier_standard_error_eV": 0.14, "barrier_standard_error_is": "from the 0.14 eV by which such a contact's cells usually scatter", "chemical_potentials_against_the_elements_eV": {"In": -0.53, "Ga": -0.53, "As": -0.26, "Ta": -0.41, "Al": -0.83, "C": -0.83}, "cells": [{"contact_face": "(0001)", "contact_strains_percent": [6.2, -0.8], "area_angstrom2": 103.5, "formula": "C48Al36As64Ga30In24Ta96", "electron_barrier_eV": -0.08, "hole_barrier_eV": 0.6, "interface_energy_J_per_m2": 0.53, "rough_electron_barriers_at_the_semiconductors_upper_and_lower_faces_from_the_field_in_its_middle_eV": [-0.19, 0.03], "k_mesh": [4, 2, 1], "largest_force_eV_per_angstrom": 0.093, "relaxation_settled": true, "thickest_mixed_layer_angstrom": 0.0, "contact_atoms": 180, "contact_atoms_over_3.6_angstrom_from_the_semiconductors": 140, "structure_from_the_learned_potential": {"lattice_angstrom": [[4.154, 8.308, 0.0], [-8.308, 8.308, 0.0], [-0.255, -3.157, 53.61]], "species": ["Ta", "Ta", "Ta", "Ta", "Ta", "Ta", "Ta", "Ta", "Ta", "Ta", "Ta", "Ta", "C", "C", "C", "C", "C", "C", "C", "C", "C", "C", "C", "C", "Ta", "Ta", "Ta", "Ta", "Ta", "Ta", "Ta", "Ta", "Ta", "Ta", "Ta", "Ta", "As", "As", "As", "As", "As", "As", "As", "As", "Ga", "Ga", "Ga", "Ga", "Ga", "Ga", "As", "As", "As", "As", "As", "As", "In", "In", "In", "In", "In", "In", "As", "As", "As", "As", "As", "As", "Ga", "Ga", "Ga", "Ga", "Ga", "Ga", "As", "As", "As", "As", "As", "As", "In", "In", "In", "In", "In", "In", "As", "As", "As", "As", "As", "As", "Ga", "Ga", "Ga", "Ga", "Ga", "Ga", "As", "As", "As", "As", "As", "As", "In", "In", "In", "In", "In", "In", "As", "As", "As", "As", "As", "As", "Ga", "Ga", "Ga", "Ga", "Ga", "Ga", "As", "As", "As", "As", "As", "As", "In", "In", "In", "In", "In", "In", "As", "As", "As", "As", "As", "As", "Ga", "Ga", "Ga", "Ga", "Ga", "Ga", "As", "As", "As", "As", "As", "As", "As", "As", "Ta", "Ta", "Ta", "Ta", "Ta", "Ta", "Ta", "Ta", "Ta", "Ta", "Ta", "Ta", "C", "C", "C", "C", "C", "C", "C", "C", "C", "C", "C", "C", "Ta", "Ta", "Ta", "Ta", "Ta", "Ta", "Ta", "Ta", "Ta", "Ta", "Ta", "Ta", "Al", "Al", "Al", "Al", "Al", "Al", "Al", "Al", "Al", "Al", "Al", "Al", "Ta", "Ta", "Ta", "Ta", "Ta", "Ta", "Ta", "Ta", "Ta", "Ta", "Ta", "Ta", "C", "C", "C", "C", "C", "C", "C", "C", "C", "C", "C", "C", "Ta", "Ta", "Ta", "Ta", "Ta", "Ta", "Ta", "Ta", "Ta", "Ta", "Ta", "Ta", "Al", "Al", "Al", "Al", "Al", "Al", "Al", "Al", "Al", "Al", "Al", "Al", "Ta", "Ta", "Ta", "Ta", "Ta", "Ta", "Ta", "Ta", "Ta", "Ta", "Ta", "Ta", "C", "C", "C", "C", "C", "C", "C", "C", "C", "C", "C", "C", "Ta", "Ta", "Ta", "Ta", "Ta", "Ta", "Ta", "Ta", "Ta", "Ta", "Ta", "Ta", "Al", "Al", "Al", "Al", "Al", "Al", "Al", "Al", "Al", "Al", "Al", "Al"], "cartesian_positions_angstrom": [[-2.884, 10.713, -17.737], [-7.439, 7.965, -17.738], [-4.672, 13.496, -17.737], [-4.308, 7.929, -17.728], [-6.064, 10.749, -17.726], [-1.546, 13.491, -17.714], [-1.18, 7.978, -17.698], [1.895, 8.008, -17.692], [0.546, 5.22, -17.682], [-0.853, 2.441, -17.67], [0.19, 10.749, -17.671], [-2.574, 5.192, -17.654], [-5.906, 8.83, -16.551], [-4.506, 11.657, -16.548], [-3.162, 14.426, -16.538], [-4.215, 6.127, -16.515], [-2.792, 8.859, -16.517], [3.428, 8.939, -16.498], [2.071, 6.145, -16.494], [-1.379, 11.666, -16.475], [-1.06, 6.138, -16.454], [0.697, 3.355, -16.453], [0.292, 8.954, -16.441], [-2.475, 3.38, -16.42], [-4.416, 9.824, -15.422], [3.561, 7.114, -15.354], [-3.014, 12.58, -15.345], [-7.446, 9.768, -15.272], [-2.681, 7.048, -15.27], [-0.855, 4.26, -15.268], [0.433, 7.1, -15.266], [-6.074, 12.603, -15.255], [-5.822, 6.985, -15.234], [-4.074, 4.324, -15.212], [1.839, 9.885, -15.21], [-1.361, 9.838, -15.202], [0.733, 5.338, -13.428], [-4.007, 13.985, -13.399], [-1.157, 7.92, -13.382], [-5.843, 10.753, -13.361], [-0.654, 2.284, -13.301], [0.162, 10.743, -13.286], [-4.255, 6.501, -13.186], [-3.334, 10.316, -13.102], [-6.986, 8.207, -12.96], [1.454, 8.327, -12.832], [-4.135, 4.406, -11.83], [-4.054, 12.305, -11.612], [-0.074, 4.054, -11.562], [-3.824, 8.329, -11.405], [2.598, 8.261, -10.702], [-6.135, 8.358, -10.624], [-1.676, 8.295, -10.405], [-1.975, 12.479, -10.371], [-2.153, 4.266, -10.372], [-6.216, 12.406, -10.338], [2.008, 10.247, -9.067], [2.026, 6.363, -8.98], [-6.281, 6.318, -8.906], [-2.051, 10.316, -8.818], [-6.29, 10.319, -8.812], [-2.094, 6.356, -8.748], [0.047, 10.375, -7.286], [-4.217, 6.249, -7.268], [-4.165, 10.372, -7.281], [-4.206, 14.563, -7.319], [-0.102, 2.055, -7.319], [0.034, 6.237, -7.265], [0.0, 12.462, -5.92], [-4.154, 8.308, -5.92], [-4.154, 12.462, -5.92], [0.0, 0.0, -5.92], [0.0, 4.154, -5.92], [0.0, 8.308, -5.92], [-2.077, 12.462, -4.557], [-6.231, 8.308, -4.557], [2.077, 4.154, -4.557], [2.077, 8.308, -4.557], [-2.077, 4.154, -4.557], [-2.077, 8.308, -4.557], [-2.077, 10.385, -2.96], [-2.077, 14.54, -2.96], [-6.231, 10.385, -2.96], [2.077, 6.231, -2.96], [2.077, 10.385, -2.96], [-2.077, 6.231, -2.96], [0.0, 10.385, -1.363], [-4.154, 6.231, -1.363], [-4.154, 10.385, -1.363], [-4.154, 14.54, -1.363], [0.0, 2.077, -1.363], [0.0, 6.231, -1.363], [0.0, 12.462, 0.0], [-4.154, 8.308, 0.0], [-4.154, 12.462, 0.0], [0.0, 0.0, 0.0], [0.0, 4.154, 0.0], [0.0, 8.308, 0.0], [-2.077, 12.462, 1.363], [-6.231, 8.308, 1.363], [2.077, 4.154, 1.363], [2.077, 8.308, 1.363], [-2.077, 4.154, 1.363], [-2.077, 8.308, 1.363], [-2.077, 10.385, 2.96], [-2.077, 14.54, 2.96], [-6.231, 10.385, 2.96], [2.077, 6.231, 2.96], [2.077, 10.385, 2.96], [-2.077, 6.231, 2.96], [0.0, 10.385, 4.557], [-4.154, 6.231, 4.557], [-4.154, 10.385, 4.557], [-4.154, 14.54, 4.557], [0.0, 2.077, 4.557], [0.0, 6.231, 4.557], [0.0, 12.462, 5.92], [-4.154, 8.308, 5.92], [-4.154, 12.462, 5.92], [0.0, 0.0, 5.92], [0.0, 4.154, 5.92], [0.0, 8.308, 5.92], [-2.1, 12.387, 7.253], [-6.225, 8.417, 7.265], [2.07, 4.191, 7.348], [2.061, 8.317, 7.276], [-2.045, 4.173, 7.317], [-2.058, 8.338, 7.317], [-2.244, 14.561, 8.641], [-1.813, 6.268, 8.904], [1.879, 10.384, 8.867], [2.21, 6.309, 8.938], [-6.268, 10.434, 8.986], [-2.099, 10.393, 8.984], [-4.16, 6.126, 10.053], [-0.143, 1.907, 10.455], [-4.042, 14.19, 10.454], [-0.085, 10.138, 10.616], [-4.211, 10.146, 10.703], [0.197, 6.254, 10.723], [-0.138, 12.404, 11.244], [-3.952, 16.315, 11.534], [-4.32, 7.887, 11.627], [0.116, 3.99, 11.664], [0.137, 7.331, 13.086], [-4.127, 10.717, 13.126], [-6.246, 7.93, 13.296], [-3.484, 13.118, 13.428], [-6.634, 11.462, 13.447], [-2.7, 7.97, 13.457], [1.332, 10.166, 13.492], [2.882, 7.632, 13.479], [-1.322, 4.735, 13.521], [-4.55, 4.75, 13.529], [-4.61, 6.725, 15.24], [-3.623, 14.984, 15.248], [-6.379, 9.525, 15.331], [-1.462, 6.64, 15.335], [-2.891, 3.834, 15.358], [-1.894, 12.214, 15.408], [-0.169, 9.411, 15.413], [-4.986, 12.214, 15.425], [2.941, 9.434, 15.427], [1.574, 6.679, 15.45], [-3.236, 9.483, 15.45], [0.226, 3.89, 15.489], [-1.978, 14.072, 16.489], [-3.036, 5.751, 16.51], [-4.779, 8.544, 16.544], [-7.852, 8.52, 16.551], [-5.1, 14.062, 16.582], [-0.269, 11.248, 16.596], [1.445, 8.511, 16.605], [-1.308, 2.963, 16.648], [-1.674, 8.49, 16.636], [0.07, 5.734, 16.66], [-3.405, 11.311, 16.657], [-6.484, 11.285, 16.7], [-6.274, 7.569, 17.748], [-4.545, 4.828, 17.762], [-3.199, 7.558, 17.778], [-3.486, 13.178, 17.802], [3.107, 7.583, 17.807], [-1.482, 4.827, 17.824], [0.296, 2.019, 17.839], [-0.08, 7.583, 17.834], [1.321, 10.35, 17.841], [-1.787, 10.357, 17.835], [-4.908, 10.344, 17.842], [1.697, 4.832, 17.85], [-4.718, 6.642, 20.006], [-3.012, 3.904, 20.019], [2.919, 9.391, 20.025], [-3.637, 14.981, 20.015], [-1.912, 12.217, 20.01], [-0.214, 9.412, 20.03], [1.545, 6.677, 20.021], [-5.008, 12.201, 20.018], [-3.312, 9.376, 20.018], [-1.627, 6.664, 20.019], [0.13, 3.88, 20.018], [-6.421, 9.358, 20.018], [-4.564, 4.817, 22.227], [1.324, 10.354, 22.216], [3.058, 7.582, 22.223], [-3.518, 13.126, 22.218], [-1.794, 10.354, 22.218], [-0.063, 7.582, 22.221], [1.674, 4.816, 22.206], [-4.905, 10.352, 22.211], [-3.182, 7.581, 22.229], [-1.449, 4.816, 22.213], [0.289, 2.044, 22.211], [-6.29, 7.581, 22.232], [-2.007, 14.051, 23.442], [-0.276, 11.282, 23.433], [1.455, 8.513, 23.432], [-5.12, 14.05, 23.433], [-3.392, 11.284, 23.431], [-1.662, 8.514, 23.434], [0.072, 5.741, 23.429], [-6.504, 11.284, 23.427], [-4.777, 8.516, 23.438], [-3.045, 5.742, 23.438], [-1.312, 2.974, 23.428], [-7.89, 8.514, 23.436], [-4.646, 6.675, 24.656], [-2.914, 3.903, 24.649], [2.97, 9.445, 24.648], [-3.609, 14.982, 24.654], [-1.878, 12.212, 24.652], [-0.146, 9.444, 24.65], [1.585, 6.673, 24.648], [-4.993, 12.213, 24.647], [-3.262, 9.446, 24.651], [-1.53, 6.674, 24.65], [0.201, 3.905, 24.644], [-6.377, 9.447, 24.65], [-4.515, 4.837, 26.862], [1.372, 10.376, 26.858], [3.104, 7.606, 26.86], [-3.476, 13.144, 26.862], [-1.747, 10.377, 26.862], [-0.012, 7.606, 26.859], [1.72, 4.835, 26.858], [-4.86, 10.379, 26.862], [-3.129, 7.609, 26.862], [-1.395, 4.836, 26.858], [0.336, 2.07, 26.859], [-6.244, 7.609, 26.863], [-4.651, 6.675, 29.071], [-2.921, 3.907, 29.064], [2.966, 9.446, 29.062], [-3.611, 14.984, 29.07], [-1.883, 12.215, 29.071], [-0.152, 9.445, 29.063], [1.581, 6.676, 29.063], [-4.996, 12.215, 29.071], [-3.267, 9.444, 29.071], [-1.537, 6.675, 29.065], [0.196, 3.907, 29.064], [-6.38, 9.445, 29.07], [-2.008, 14.049, 30.288], [-0.278, 11.281, 30.278], [1.451, 8.513, 30.272], [-5.126, 14.053, 30.282], [-3.394, 11.281, 30.287], [-1.663, 8.51, 30.279], [0.065, 5.746, 30.276], [-6.511, 11.283, 30.282], [-4.778, 8.51, 30.287], [-3.047, 5.741, 30.282], [-1.318, 2.975, 30.274], [-7.895, 8.513, 30.28], [-4.558, 4.808, 31.505], [1.323, 10.35, 31.488], [3.048, 7.588, 31.494], [-3.528, 13.122, 31.508], [-1.79, 10.347, 31.499], [-0.061, 7.584, 31.495], [1.663, 4.818, 31.495], [-4.911, 10.352, 31.505], [-3.174, 7.578, 31.506], [-1.446, 4.811, 31.498], [0.278, 2.046, 31.494], [-6.295, 7.581, 31.506], [-4.702, 6.636, 33.699], [-2.945, 3.836, 33.707], [2.895, 9.431, 33.716], [-3.708, 14.977, 33.702], [-1.935, 12.158, 33.698], [-0.18, 9.414, 33.712], [1.522, 6.663, 33.712], [-5.097, 12.203, 33.7], [-3.312, 9.406, 33.696], [-1.554, 6.634, 33.702], [0.142, 3.876, 33.708], [-6.479, 9.423, 33.697]]}, "structure_relaxed_in_r2scan": {"lattice_angstrom": [[4.154, 8.308, 0.0], [-8.308, 8.308, 0.0], [-0.266, -3.178, 53.573]], "species": ["Ta", "Ta", "Ta", "Ta", "Ta", "Ta", "Ta", "Ta", "Ta", "Ta", "Ta", "Ta", "C", "C", "C", "C", "C", "C", "C", "C", "C", "C", "C", "C", "Ta", "Ta", "Ta", "Ta", "Ta", "Ta", "Ta", "Ta", "Ta", "Ta", "Ta", "Ta", "As", "As", "As", "As", "As", "As", "As", "As", "Ga", "Ga", "Ga", "Ga", "Ga", "Ga", "As", "As", "As", "As", "As", "As", "In", "In", "In", "In", "In", "In", "As", "As", "As", "As", "As", "As", "Ga", "Ga", "Ga", "Ga", "Ga", "Ga", "As", "As", "As", "As", "As", "As", "In", "In", "In", "In", "In", "In", "As", "As", "As", "As", "As", "As", "Ga", "Ga", "Ga", "Ga", "Ga", "Ga", "As", "As", "As", "As", "As", "As", "In", "In", "In", "In", "In", "In", "As", "As", "As", "As", "As", "As", "Ga", "Ga", "Ga", "Ga", "Ga", "Ga", "As", "As", "As", "As", "As", "As", "In", "In", "In", "In", "In", "In", "As", "As", "As", "As", "As", "As", "Ga", "Ga", "Ga", "Ga", "Ga", "Ga", "As", "As", "As", "As", "As", "As", "As", "As", "Ta", "Ta", "Ta", "Ta", "Ta", "Ta", "Ta", "Ta", "Ta", "Ta", "Ta", "Ta", "C", "C", "C", "C", "C", "C", "C", "C", "C", "C", "C", "C", "Ta", "Ta", "Ta", "Ta", "Ta", "Ta", "Ta", "Ta", "Ta", "Ta", "Ta", "Ta", "Al", "Al", "Al", "Al", "Al", "Al", "Al", "Al", "Al", "Al", "Al", "Al", "Ta", "Ta", "Ta", "Ta", "Ta", "Ta", "Ta", "Ta", "Ta", "Ta", "Ta", "Ta", "C", "C", "C", "C", "C", "C", "C", "C", "C", "C", "C", "C", "Ta", "Ta", "Ta", "Ta", "Ta", "Ta", "Ta", "Ta", "Ta", "Ta", "Ta", "Ta", "Al", "Al", "Al", "Al", "Al", "Al", "Al", "Al", "Al", "Al", "Al", "Al", "Ta", "Ta", "Ta", "Ta", "Ta", "Ta", "Ta", "Ta", "Ta", "Ta", "Ta", "Ta", "C", "C", "C", "C", "C", "C", "C", "C", "C", "C", "C", "C", "Ta", "Ta", "Ta", "Ta", "Ta", "Ta", "Ta", "Ta", "Ta", "Ta", "Ta", "Ta", "Al", "Al", "Al", "Al", "Al", "Al", "Al", "Al", "Al", "Al", "Al", "Al"], "cartesian_positions_angstrom": [[-2.869, 10.737, -17.746], [-7.416, 7.975, -17.736], [-4.654, 13.518, -17.725], [-4.281, 7.966, -17.756], [-6.049, 10.78, -17.718], [-1.52, 13.5, -17.73], [-1.162, 7.984, -17.703], [1.91, 8.026, -17.677], [0.569, 5.24, -17.687], [-0.852, 2.446, -17.68], [0.217, 10.764, -17.684], [-2.545, 5.2, -17.675], [-5.891, 8.87, -16.553], [-4.485, 11.679, -16.513], [-3.133, 14.448, -16.52], [-4.181, 6.157, -16.545], [-2.782, 8.891, -16.518], [3.446, 8.938, -16.479], [2.087, 6.18, -16.467], [-1.356, 11.681, -16.491], [-1.046, 6.165, -16.467], [0.681, 3.383, -16.465], [0.306, 8.967, -16.438], [-2.456, 3.399, -16.425], [-4.412, 9.842, -15.413], [3.609, 7.107, -15.337], [-2.971, 12.628, -15.364], [-7.454, 9.814, -15.289], [-2.666, 7.074, -15.281], [-0.872, 4.296, -15.302], [0.427, 7.122, -15.25], [-6.078, 12.631, -15.246], [-5.734, 7.022, -15.305], [-4.078, 4.37, -15.219], [1.848, 9.906, -15.191], [-1.333, 9.862, -15.258], [0.664, 5.372, -13.408], [-4.248, 13.828, -13.423], [-1.203, 7.985, -13.395], [-5.913, 10.78, -13.355], [-0.702, 2.36, -13.314], [0.111, 10.791, -13.312], [-4.288, 6.494, -13.184], [-3.403, 10.285, -13.038], [-6.95, 8.178, -13.026], [1.454, 8.305, -12.881], [-4.124, 4.429, -11.83], [-4.034, 12.283, -11.561], [-0.043, 4.045, -11.526], [-3.777, 8.308, -11.445], [2.62, 8.259, -10.733], [-6.1, 8.332, -10.648], [-1.642, 8.259, -10.373], [-1.945, 12.456, -10.34], [-2.149, 4.247, -10.351], [-6.2, 12.388, -10.298], [1.998, 10.223, -9.068], [2.034, 6.372, -8.988], [-6.272, 6.308, -8.905], [-2.057, 10.279, -8.802], [-6.298, 10.281, -8.808], [-2.097, 6.333, -8.726], [0.048, 10.376, -7.274], [-4.222, 6.247, -7.25], [-4.174, 10.369, -7.269], [-4.204, 14.56, -7.315], [-0.115, 2.05, -7.312], [0.043, 6.23, -7.257], [0.0, 12.462, -5.92], [-4.154, 8.308, -5.92], [-4.154, 12.462, -5.92], [0.0, 0.0, -5.92], [0.0, 4.154, -5.92], [0.0, 8.308, -5.92], [-2.077, 12.462, -4.557], [-6.231, 8.308, -4.557], [2.077, 4.154, -4.557], [2.077, 8.308, -4.557], [-2.077, 4.154, -4.557], [-2.077, 8.308, -4.557], [-2.077, 10.385, -2.96], [-2.077, 14.54, -2.96], [-6.231, 10.385, -2.96], [2.077, 6.231, -2.96], [2.077, 10.385, -2.96], [-2.077, 6.231, -2.96], [0.0, 10.385, -1.363], [-4.154, 6.231, -1.363], [-4.154, 10.385, -1.363], [-4.154, 14.54, -1.363], [0.0, 2.077, -1.363], [0.0, 6.231, -1.363], [0.0, 12.462, 0.0], [-4.154, 8.308, 0.0], [-4.154, 12.462, 0.0], [0.0, 0.0, 0.0], [0.0, 4.154, 0.0], [0.0, 8.308, 0.0], [-2.077, 12.462, 1.363], [-6.231, 8.308, 1.363], [2.077, 4.154, 1.363], [2.077, 8.308, 1.363], [-2.077, 4.154, 1.363], [-2.077, 8.308, 1.363], [-2.077, 10.385, 2.96], [-2.077, 14.54, 2.96], [-6.231, 10.385, 2.96], [2.077, 6.231, 2.96], [2.077, 10.385, 2.96], [-2.077, 6.231, 2.96], [0.0, 10.385, 4.557], [-4.154, 6.231, 4.557], [-4.154, 10.385, 4.557], [-4.154, 14.54, 4.557], [0.0, 2.077, 4.557], [0.0, 6.231, 4.557], [0.0, 12.462, 5.92], [-4.154, 8.308, 5.92], [-4.154, 12.462, 5.92], [0.0, 0.0, 5.92], [0.0, 4.154, 5.92], [0.0, 8.308, 5.92], [-2.099, 12.381, 7.244], [-6.222, 8.416, 7.259], [2.071, 4.189, 7.343], [2.062, 8.319, 7.268], [-2.047, 4.183, 7.307], [-2.062, 8.325, 7.315], [-2.221, 14.553, 8.643], [-1.792, 6.261, 8.927], [1.874, 10.391, 8.855], [2.228, 6.31, 8.941], [-6.267, 10.429, 8.988], [-2.112, 10.38, 8.979], [-4.146, 6.095, 10.061], [-0.151, 1.933, 10.441], [-4.02, 14.188, 10.447], [-0.086, 10.11, 10.604], [-4.212, 10.15, 10.718], [0.221, 6.302, 10.748], [-0.138, 12.371, 11.268], [-3.974, 16.327, 11.536], [-4.344, 7.875, 11.621], [0.17, 4.017, 11.67], [0.195, 7.351, 13.168], [-4.147, 10.706, 13.172], [-6.255, 7.929, 13.305], [-3.479, 13.122, 13.442], [-6.628, 11.445, 13.42], [-2.729, 7.923, 13.463], [1.331, 10.164, 13.505], [2.918, 7.652, 13.516], [-1.325, 4.743, 13.52], [-4.584, 4.754, 13.547], [-4.614, 6.698, 15.279], [-3.653, 14.979, 15.278], [-6.436, 9.512, 15.358], [-1.478, 6.655, 15.345], [-2.927, 3.843, 15.367], [-1.913, 12.202, 15.43], [-0.184, 9.462, 15.451], [-4.992, 12.212, 15.425], [2.949, 9.454, 15.462], [1.581, 6.694, 15.5], [-3.209, 9.46, 15.455], [0.229, 3.898, 15.453], [-1.995, 14.057, 16.509], [-3.037, 5.739, 16.531], [-4.791, 8.545, 16.533], [-7.857, 8.508, 16.585], [-5.112, 14.043, 16.615], [-0.276, 11.254, 16.626], [1.443, 8.511, 16.62], [-1.314, 2.985, 16.636], [-1.66, 8.482, 16.655], [0.066, 5.744, 16.649], [-3.416, 11.296, 16.655], [-6.485, 11.275, 16.684], [-6.27, 7.561, 17.757], [-4.546, 4.816, 17.779], [-3.199, 7.563, 17.783], [-3.501, 13.163, 17.811], [3.086, 7.582, 17.818], [-1.474, 4.826, 17.823], [0.288, 2.033, 17.858], [-0.073, 7.574, 17.858], [1.327, 10.349, 17.848], [-1.801, 10.366, 17.865], [-4.904, 10.326, 17.841], [1.69, 4.809, 17.862], [-4.734, 6.626, 20.013], [-3.029, 3.884, 20.028], [2.89, 9.393, 20.032], [-3.67, 14.962, 20.022], [-1.946, 12.195, 20.023], [-0.231, 9.414, 20.037], [1.524, 6.654, 20.033], [-5.046, 12.18, 20.029], [-3.334, 9.377, 20.028], [-1.648, 6.653, 20.026], [0.096, 3.873, 20.026], [-6.446, 9.356, 20.02], [-4.554, 4.808, 22.225], [1.337, 10.346, 22.21], [3.072, 7.576, 22.215], [-3.51, 13.118, 22.215], [-1.783, 10.348, 22.217], [-0.053, 7.578, 22.216], [1.681, 4.808, 22.206], [-4.897, 10.345, 22.21], [-3.173, 7.575, 22.226], [-1.442, 4.81, 22.215], [0.3, 2.036, 22.204], [-6.279, 7.573, 22.222], [-2.006, 14.056, 23.444], [-0.276, 11.288, 23.438], [1.458, 8.517, 23.432], [-5.12, 14.057, 23.434], [-3.391, 11.288, 23.434], [-1.661, 8.52, 23.437], [0.073, 5.748, 23.431], [-6.504, 11.288, 23.428], [-4.774, 8.52, 23.44], [-3.045, 5.748, 23.443], [-1.31, 2.98, 23.43], [-7.887, 8.52, 23.435], [-4.653, 6.689, 24.666], [-2.919, 3.918, 24.658], [2.967, 9.461, 24.651], [-3.613, 14.999, 24.656], [-1.886, 12.229, 24.662], [-0.15, 9.46, 24.656], [1.579, 6.689, 24.652], [-5.001, 12.231, 24.654], [-3.269, 9.462, 24.658], [-1.536, 6.69, 24.658], [0.196, 3.92, 24.651], [-6.383, 9.463, 24.654], [-4.476, 4.856, 26.848], [1.416, 10.395, 26.846], [3.143, 7.627, 26.845], [-3.442, 13.17, 26.849], [-1.707, 10.396, 26.848], [0.032, 7.622, 26.846], [1.76, 4.857, 26.846], [-4.825, 10.403, 26.848], [-3.091, 7.626, 26.849], [-1.35, 4.852, 26.846], [0.374, 2.089, 26.846], [-6.213, 7.632, 26.849], [-4.656, 6.689, 29.039], [-2.923, 3.921, 29.035], [2.964, 9.459, 29.034], [-3.615, 14.997, 29.04], [-1.885, 12.228, 29.04], [-0.155, 9.458, 29.032], [1.579, 6.69, 29.035], [-4.997, 12.229, 29.043], [-3.271, 9.458, 29.038], [-1.539, 6.688, 29.034], [0.196, 3.92, 29.036], [-6.382, 9.46, 29.039], [-2.006, 14.053, 30.265], [-0.276, 11.287, 30.255], [1.455, 8.517, 30.25], [-5.12, 14.058, 30.261], [-3.389, 11.285, 30.266], [-1.661, 8.516, 30.255], [0.071, 5.749, 30.253], [-6.506, 11.288, 30.259], [-4.776, 8.517, 30.263], [-3.046, 5.748, 30.258], [-1.313, 2.979, 30.252], [-7.892, 8.52, 30.256], [-4.548, 4.804, 31.483], [1.334, 10.343, 31.467], [3.062, 7.581, 31.477], [-3.518, 13.117, 31.489], [-1.779, 10.341, 31.479], [-0.051, 7.578, 31.472], [1.677, 4.81, 31.475], [-4.902, 10.346, 31.487], [-3.165, 7.573, 31.481], [-1.432, 4.803, 31.475], [0.292, 2.039, 31.475], [-6.288, 7.578, 31.482], [-4.73, 6.641, 33.664], [-2.976, 3.836, 33.662], [2.883, 9.424, 33.678], [-3.715, 14.962, 33.674], [-1.957, 12.153, 33.659], [-0.206, 9.402, 33.665], [1.496, 6.641, 33.672], [-5.115, 12.186, 33.674], [-3.337, 9.394, 33.66], [-1.589, 6.629, 33.662], [0.129, 3.872, 33.671], [-6.484, 9.408, 33.665]]}}], "notes_on_the_results": {"notes": ["in cell 1 the two interfaces together are rich in the semiconductor's anions, as the search could choose among a face's endings and add atoms; a real contact with fewer to draw on could have another barrier", "the chemical potentials given are in the middle of the range that the two crystals allow; the search could add or remove atoms at those, as if from a reservoir, and the interface energy includes what that gained; had the two crystals been their only source, with pure elements left over, the same cells would give about 1.7 J/m², or less if those elements reacted in turn", "at electron barriers under 0.17 eV the Fermi level is inside r²SCAN's own conduction band, whose electrons may hold the barrier up", "the calculated gap is 0.2 to 0.4 eV narrower than the measured one"]}, "run_times": ["structure search with the learned potential PET-MAD, 2 runs (260 to 298 atoms): 1,398 to 1,724 s each on 16 vCPUs (AMD EPYC).", "r²SCAN relaxation in our DFT code (298 atoms): 574 s on 60 vCPUs (AMD EPYC).", "r²SCAN single point in our DFT code (298 atoms): 984 s on 60 vCPUs (AMD EPYC)."]}